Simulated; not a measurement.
{"material": "amorphous SiO₂/largely crystalline HfO₂ with an oxide layer of 50% Sm and 50% Te", "family": "dipole layers between amorphous silica and largely crystalline hafnia", "design": {"dopant": "Sm", "codopant": "Te", "share": 50}, "added_cations_1e14_per_cm2": {"Sm": 3.63, "Te": 3.63}, "method": "Learned potentials made this structure. NEP89 quenched the two films, and PET-MAD relaxed them, and then, with every mass set to 25 u, melted the middle of the stack at 5000 K, held it at 3200 K for 4.5 ps, cooled it to 1400 K in 9 ps and then to 100 K, and relaxed it. r²SCAN in our DFT code at 500 eV (PAW, Γ point, dipole correction) then relaxed it for up to 12 steps, towards 0.12 eV/Å. Atoms tagged 0 stayed where the potentials put them, and those tagged 2 moved as one body. The undoped stacks' and crystalline oxides' values were calculated beforehand in our DFT code, with the same PAW files. A threshold shift is the vacuum step of a blank, which is the same stack with a layer of HfO₂, less this stack's. The learned potential is poor for open 4f shells, so it melted Y in place of Sm, and only the DFT relaxation tells the two apart. There Sm is trivalent, with its 4f electrons held in the core, so their levels are left out of the gap.", "check_against_measurements": "This method missed its check: for six elements, differences between mean shifts were 0.32 V off, where 0.25 was allowed and predicting no change gives 0.44. That supports a large change's direction, and not its size. The other quantities are unchecked. No measured shift was compared for Sm. No measured shift was compared for Te.", "limits": "There is no silicon channel, gate metal or fixed charge, and the layer was put at the interface by hand. The potentials have no explicit long-range electrostatics. PET-MAD's energies favour large dipoles more than r²SCAN's do, so it probably exaggerates differences between layers. The slab's free faces can set its gap. The melt's height is fixed by an assumed volume for each oxide, which the added thickness mostly repeats.", "note": "This is one small glass. Its step scatters from glass to glass by 0.6 to 1.2 V, depending on the layer, so only the mean of many is a prediction. A state's shares are as our DFT code divides it among the atoms, and another division would give other shares.", "caution": "Some of these results are doubtful; see the notes after them.", "zero_of_the_shifts": "The blank only adds HfO₂ to HfO₂, which should shift nothing, yet its vacuum step lies 0.26 ± 0.05 V from that of the stack with no layer, for an unknown cause. So the zero of these shifts is unsure by about that much, and those from the blank were mostly more negative than the measured ones.", "threshold_shift_of_all_cells_V": {"mean": -0.492, "standard_error": 0.078, "cells": 128, "mean_from_the_stack_with_no_layer": -0.228}, "r2SCAN": {"vacuum_step_hafnia_less_silica_eV": -2.068, "slab_gap_eV": 3.741, "highest_filled_state_shares": {"Si": 0.01, "O": 0.92, "Hf": 0.02, "Sm": 0.01, "Te": 0.04}, "lowest_empty_state_shares": {"Si": 0.01, "O": 0.45, "Hf": 0.08, "Sm": 0.03, "Te": 0.43}, "threshold_shift_V": 0.151, "largest_force_left_eV_per_angstrom": 0.093, "dopants": {"Sm": {"effective_coordination_number": 4.96, "oxygen_bond_angstrom": 2.285, "share_of_its_oxygens_on_Si": 0.21, "share_of_its_oxygens_on_Hf": 0.63}, "Te": {"effective_coordination_number": 3.24, "oxygen_bond_angstrom": 1.908, "share_of_its_oxygens_on_Si": 0.43, "share_of_its_oxygens_on_Hf": 0.36}}, "Si_O_Si_bridges": 43, "oxygens_on_one_Si": 10, "O_O_bonds": 0}, "structure_from_the_learned_potentials": {"cell_angstrom": [10.5, 10.5, 30.0], "elements": "Si Si O O Si O Si O O O O O Si O O O Si O O O O Si O O Si O O O O O Si O O O O O O Si O O Si O O O Si O O O O O O Si O Si O O O Si O Si Si O Si Si Si Si Si O Si O Si O O O O Hf O Hf O O Hf O O Hf Hf Hf O Hf Hf O Hf O O O O O O O O Hf Hf O O O Hf Hf O Hf O O O O O Hf O O Hf Hf O O O Hf O O O O O Hf O O O Hf Hf O O O O Hf Hf Hf O O O O O Sm O Te O Te Te O O O Sm O O O Sm O O Te O O Sm O", "tags": "1110110010101001010011110011100110001110111001110010000001111010000001102221222211111211211112222121222122122211211222111121112111222122112121211111111111111111111111", "positions_angstrom": [[9.659, 7.03, 11.52], [0.531, 4.305, 11.85], [9.677, 7.738, 10.057], [8.092, 8.083, 7.904], [0.114, 2.505, 9.224], [7.219, 3.792, 20.073], [3.524, 4.917, 7.929], [3.116, 3.634, 6.985], [3.743, 6.828, 11.257], [4.098, 6.416, 5.438], [4.701, 4.438, 11.856], [0.769, 2.7, 6.008], [2.724, 0.036, 12.195], [2.774, 8.664, 6.408], [2.64, 6.227, 7.57], [7.561, 1.708, 9.944], [5.498, 5.743, 6.07], [0.196, 3.585, 10.412], [1.29, 6.825, 5.482], [4.812, 10.078, 6.002], [5.45, 10.022, 10.328], [4.402, 5.488, 10.651], [0.286, 5.89, 11.602], [3.096, 0.685, 10.747], [6.309, 0.128, 6.196], [5.06, 5.32, 7.576], [5.964, 8.208, 12.072], [4.267, 7.102, 13.828], [3.485, 4.754, 9.538], [6.863, 2.955, 7.639], [2.055, 2.389, 6.965], [5.026, 1.814, 9.222], [3.065, 1.055, 13.344], [10.346, 6.828, 7.823], [1.585, 2.335, 8.523], [8.13, 5.674, 8.917], [1.11, 10.124, 12.2], [8.681, 0.923, 10.83], [5.845, 2.831, 13.35], [6.619, 6.899, 6.014], [9.594, 2.383, 13.568], [10.012, 1.117, 9.891], [8.159, 6.426, 11.49], [3.594, 10.123, 8.437], [2.75, 7.057, 6.177], [7.221, 4.109, 11.248], [5.854, 5.968, 10.104], [7.983, 9.948, 11.114], [6.418, 1.572, 5.437], [9.166, 7.465, 5.582], [9.037, 1.443, 12.342], [3.431, 10.082, 6.83], [10.021, 4.987, 6.071], [7.791, 7.989, 6.296], [2.642, 0.963, 6.467], [6.151, 4.342, 5.462], [6.517, 0.387, 7.781], [4.389, 7.821, 12.363], [9.898, 8.017, 12.787], [4.274, 0.429, 9.671], [6.217, 4.152, 12.564], [9.66, 3.036, 7.992], [7.371, 5.507, 10.405], [9.029, 7.041, 8.743], [10.364, 6.546, 6.212], [6.956, 3.012, 6.006], [6.589, 1.735, 8.666], [8.534, 3.008, 5.61], [9.867, 3.431, 6.417], [9.881, 3.832, 12.937], [6.423, 9.689, 11.571], [7.341, 9.453, 5.743], [5.974, 7.383, 24.557], [8.366, 9.132, 22.55], [3.166, 0.382, 24.505], [1.381, 2.195, 16.093], [5.645, 2.133, 22.746], [9.783, 0.379, 23.035], [5.973, 0.383, 24.558], [3.117, 9.134, 22.548], [8.263, 9.231, 16.824], [4.853, 4.857, 15.545], [1.951, 4.155, 20.195], [3.143, 2.294, 20.391], [0.383, 3.715, 19.015], [7.118, 9.132, 24.135], [6.709, 0.276, 17.42], [8.25, 2.224, 20.518], [4.532, 7.383, 23.031], [4.33, 3.852, 20.967], [2.995, 8.916, 20.323], [1.603, 0.491, 17.094], [1.962, 3.982, 12.425], [5.645, 5.632, 22.745], [3.116, 2.134, 22.548], [0.724, 0.379, 24.561], [3.116, 5.636, 22.548], [1.226, 9.455, 19.521], [8.414, 3.883, 24.509], [8.288, 5.468, 20.368], [1.87, 5.63, 24.136], [5.973, 3.884, 24.559], [0.394, 9.131, 22.748], [1.631, 8.814, 14.654], [7.119, 5.632, 24.136], [1.869, 2.13, 24.135], [1.998, 7.087, 19.831], [7.118, 2.131, 24.136], [0.724, 3.88, 24.563], [3.165, 3.882, 24.504], [6.858, 6.424, 19.56], [4.011, 9.203, 18.53], [8.366, 2.134, 22.551], [5.536, 7.413, 18.452], [6.293, 8.975, 19.629], [3.166, 7.383, 24.507], [9.782, 7.38, 23.036], [4.533, 3.883, 23.031], [9.472, 0.382, 20.922], [4.333, 5.634, 18.656], [9.703, 3.773, 20.93], [3.338, 5.63, 20.384], [0.394, 5.63, 22.749], [6.896, 0.743, 20.338], [10.153, 3.321, 16.733], [9.232, 7.51, 20.781], [0.393, 2.131, 22.75], [5.48, 0.29, 18.958], [7.607, 9.689, 14.919], [3.968, 0.34, 20.762], [0.726, 7.38, 24.56], [1.87, 9.129, 24.134], [9.782, 3.88, 23.036], [9.374, 2.156, 18.813], [8.415, 7.383, 24.51], [8.415, 0.381, 24.508], [6.105, 0.202, 12.801], [8.062, 9.34, 20.514], [4.533, 0.384, 23.032], [0.194, 0.402, 18.659], [5.644, 9.133, 22.745], [1.311, 1.777, 19.634], [8.366, 5.634, 22.55], [7.04, 7.762, 17.217], [4.344, 2.063, 18.726], [4.006, 3.877, 17.308], [3.514, 9.144, 12.359], [6.224, 0.483, 14.683], [9.456, 0.684, 16.732], [8.521, 2.347, 16.701], [0.171, 9.49, 13.744], [4.453, 7.376, 16.544], [8.424, 2.413, 14.734], [9.062, 9.499, 18.811], [0.004, 7.564, 18.868], [6.514, 5.441, 13.486], [4.753, 9.97, 15.223], [3.175, 2.71, 15.574], [3.608, 3.088, 13.447], [9.795, 5.438, 18.922], [10.005, 8.285, 16.839], [5.652, 6.476, 15.031], [4.326, 7.426, 20.884], [0.41, 1.811, 14.34], [3.152, 9.115, 16.238], [1.865, 3.646, 17.591]]}, "structure_after_r2SCAN": {"cell_angstrom": [10.5, 10.5, 30.0], "elements": "Si Si O O Si O Si O O O O O Si O O O Si O O O O Si O O Si O O O O O Si O O O O O O Si O O Si O O O Si O O O O O O Si O Si O O O Si O Si Si O Si Si Si Si Si O Si O Si O O O O Hf O Hf O O Hf O O Hf Hf Hf O Hf Hf O Hf O O O O O O O O Hf Hf O O O Hf Hf O Hf O O O O O Hf O O Hf Hf O O O Hf O O O O O Hf O O O Hf Hf O O O O Hf Hf Hf O O O O O Sm O Te O Te Te O O O Sm O O O Sm O O Te O O Sm O", "tags": "1110110010101001010011110011100110001110111001110010000001111010000001102221222211111211211112222121222122122211211222111121112111222122112121211111111111111111111111", "positions_angstrom": [[9.587, 7.011, 11.503], [0.44, 4.28, 11.827], [9.658, 7.738, 10.06], [8.092, 8.083, 7.904], [0.104, 2.473, 9.205], [6.973, 3.707, 19.94], [3.524, 4.917, 7.929], [3.116, 3.634, 6.985], [3.697, 6.817, 11.166], [4.098, 6.416, 5.438], [4.685, 4.449, 11.821], [0.769, 2.7, 6.008], [2.661, -0.015, 12.159], [2.774, 8.664, 6.408], [2.64, 6.227, 7.57], [7.562, 1.693, 9.935], [5.498, 5.743, 6.07], [0.136, 3.539, 10.404], [1.29, 6.825, 5.482], [4.812, 10.078, 6.002], [5.426, 9.959, 10.246], [4.38, 5.475, 10.605], [0.196, 5.863, 11.597], [3.104, 0.699, 10.761], [6.309, 0.128, 6.196], [5.06, 5.32, 7.576], [5.925, 8.174, 12.018], [4.216, 7.022, 13.721], [3.464, 4.709, 9.524], [6.863, 2.955, 7.639], [2.055, 2.389, 6.965], [5.032, 1.814, 9.24], [2.98, 0.934, 13.377], [10.346, 6.828, 7.823], [1.585, 2.335, 8.523], [8.13, 5.674, 8.917], [1.047, 10.076, 12.128], [8.677, 0.858, 10.765], [5.839, 2.756, 13.224], [6.619, 6.899, 6.014], [9.51, 2.336, 13.499], [10.008, 1.063, 9.831], [8.082, 6.432, 11.463], [3.594, 10.123, 8.437], [2.75, 7.057, 6.177], [7.199, 4.086, 11.171], [5.824, 5.958, 10.054], [7.966, 9.885, 11.029], [6.418, 1.572, 5.437], [9.166, 7.465, 5.582], [9.023, 1.361, 12.283], [3.431, 10.082, 6.83], [10.021, 4.987, 6.071], [7.791, 7.989, 6.296], [2.642, 0.963, 6.467], [6.151, 4.342, 5.462], [6.517, 0.387, 7.781], [4.348, 7.791, 12.28], [9.782, 7.998, 12.771], [4.266, 0.43, 9.663], [6.199, 4.1, 12.48], [9.66, 3.036, 7.992], [7.337, 5.499, 10.362], [9.029, 7.041, 8.743], [10.364, 6.546, 6.212], [6.956, 3.012, 6.006], [6.589, 1.735, 8.666], [8.534, 3.008, 5.61], [9.867, 3.431, 6.417], [9.773, 3.798, 12.893], [6.403, 9.636, 11.477], [7.341, 9.453, 5.743], [5.679, 7.306, 24.461], [8.072, 9.055, 22.454], [2.872, 0.305, 24.408], [1.249, 2.126, 16.055], [5.35, 2.056, 22.65], [9.488, 0.302, 22.939], [5.679, 0.306, 24.461], [2.822, 9.056, 22.452], [8.047, 9.18, 16.682], [4.616, 4.723, 15.284], [1.696, 4.094, 20.091], [2.877, 2.211, 20.306], [0.147, 3.621, 18.905], [6.823, 9.055, 24.038], [6.445, 0.212, 17.336], [7.995, 2.141, 20.414], [4.237, 7.306, 22.934], [4.06, 3.765, 20.867], [2.754, 8.843, 20.231], [1.339, 0.427, 17.049], [1.871, 3.98, 12.412], [5.35, 5.555, 22.649], [2.821, 2.056, 22.452], [0.43, 0.302, 24.464], [2.821, 5.559, 22.452], [0.99, 9.401, 19.457], [8.12, 3.806, 24.413], [8.052, 5.373, 20.271], [1.575, 5.552, 24.039], [5.679, 3.806, 24.463], [0.1, 9.054, 22.651], [1.489, 8.663, 14.503], [6.824, 5.555, 24.039], [1.575, 2.053, 24.039], [1.796, 7.021, 19.681], [6.824, 2.054, 24.04], [0.429, 3.803, 24.467], [2.87, 3.805, 24.407], [6.655, 6.351, 19.451], [3.802, 9.109, 18.448], [8.071, 2.056, 22.455], [5.327, 7.346, 18.372], [6.053, 8.891, 19.582], [2.871, 7.306, 24.41], [9.487, 7.303, 22.939], [4.238, 3.806, 22.935], [9.224, 0.303, 20.811], [4.131, 5.594, 18.619], [9.442, 3.685, 20.84], [3.085, 5.564, 20.302], [0.099, 5.553, 22.652], [6.656, 0.654, 20.263], [9.978, 3.237, 16.675], [8.989, 7.422, 20.694], [0.099, 2.054, 22.654], [5.252, 0.199, 18.89], [7.492, 9.69, 14.778], [3.708, 0.257, 20.695], [0.431, 7.303, 24.464], [1.576, 9.052, 24.038], [9.487, 3.803, 22.94], [9.111, 2.079, 18.704], [8.12, 7.306, 24.414], [8.12, 0.304, 24.412], [6.068, 0.194, 12.662], [7.836, 9.24, 20.408], [4.239, 0.307, 22.936], [-0.062, 0.323, 18.593], [5.35, 9.056, 22.648], [1.037, 1.723, 19.552], [8.071, 5.557, 22.454], [6.834, 7.727, 17.144], [4.093, 1.933, 18.676], [3.922, 3.792, 17.257], [3.452, 9.094, 12.286], [6.066, 0.407, 14.535], [9.199, 0.614, 16.643], [8.342, 2.293, 16.584], [0.077, 9.464, 13.658], [4.285, 7.189, 16.464], [8.311, 2.351, 14.637], [8.826, 9.405, 18.691], [-0.222, 7.459, 18.676], [6.517, 5.355, 13.459], [4.734, 9.698, 14.977], [3.084, 2.486, 15.596], [3.552, 3.062, 13.449], [9.518, 5.31, 18.81], [9.777, 8.26, 16.623], [5.528, 6.329, 14.93], [4.069, 7.352, 20.815], [0.323, 1.788, 14.284], [3.028, 9.011, 16.084], [1.697, 3.583, 17.514]]}, "notes_on_the_results": {"known_limit": "Where our DFT code holds a lanthanide's 4f shell in the core, it uses pslibrary's PAW files with an added f projector. That projector was set by agreement with VASP, so a repeat in VASP isn't wholly independent. "}, "run_times": ["melt and quench of 2 cells with the learned potential PET-MAD, 64 runs (166 atoms): 2,149 to 7,914 s each on 4 vCPUs (AMD EPYC, Intel Xeon).", "r²SCAN relaxation in our DFT code, 128 runs (166 atoms): 129 to 959 s each on 16 vCPUs (AMD EPYC, Intel Xeon).", "HSE06 single point in our DFT code, 4 runs (166 atoms): 522 to 1,186 s each on 16 vCPUs (AMD EPYC, Intel Xeon)."]}